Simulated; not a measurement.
{"formula": "LuBiO3", "space_group": "R3c", "property": "vacancy", "of": {"defect": "O vacancy", "charge": 0}, "method": {"name": "r²SCAN supercell, relaxed in a fixed cell", "program": "dft", "known_error": "In 25 pure metals the vacancy's energy was 0.3 eV from the measured one on average and up to 1.1 eV off, and O's in twelve oxides 0.8 eV and up to 1.9; no alloy or metallic compound was checked, and of magnetic compounds only two oxides, whose O vacancies were 0.3 and 0.9 eV too high."}, "notes": ["It is in a supercell of 60 atoms that repeats every 10.4 Å.", "In the compound the chemical potential of O is at most its element's, and wherever it is lower, the vacancy costs less by as much.", "Only the neutral defect was calculated, though in a crystal with a gap a charged one may cost less.", "The values leave out spin–orbit coupling.", "The remaining notes are on the crystal's structure and ground state.", "With spin–orbit coupling a gap in r²SCAN is usually too narrow, so it needn't be nearer the real one than the gap without."], "caution": "The crystal's structure or ground state is in some doubt; see the notes after the results.", "structure": {"cell": {"a": 5.955, "c": 14.895}, "sites": [["Lu", "6a", 0, 0, 0], ["Bi", "6a", 0, 0, 0.2121], ["O", "18b", 0.0369, 0.4258, 0.2755]], "relaxed_in": "r²SCAN", "starting_structure": "a calculated one from the Materials Project"}, "values": {"formation_energy_with_its_atom_put_in_its_element_eV": 4.73, "the_same_with_no_atom_moved_eV": 5.2, "element_as": "O₂ molecules", "change_of_net_moment_muB": 0.0}, "ground_state": {"method": "r²SCAN", "program": "dft", "energy_above_hull_meV_per_atom": 42, "magnetic_order": "none"}, "notes_on_the_results": {"notes": ["Relaxing moves the nearest atoms: 2 Lu by 0.13 Å outwards on average; 1 Bi by 0.27 Å inwards.", "The crystal's gap in r²SCAN is 3.48 eV, and the vacancy leaves 2.0 electrons in it, about 1.5 eV above the valence band.", "A learned potential (PET-OMat) gave DFT its first guess, and found no other low minimum by pushing the atoms around this vacancy. From the undistorted crystal, DFT reached the same energy.", "The remaining notes are on the crystal's structure and ground state.", "Another structure of this formula, one built by analogy in space group C2/c, lies 11 meV per atom below the crystal.", "Without spin–orbit coupling, a wide gap in r²SCAN of an oxide of Bi is typically within about 10% of the measured edge of absorption."]}, "run_times": {"this_property": ["The learned potential PET-OMat, relaxations of a supercell with a vacancy (59 atoms, 1 defect position): 41 s on 16 vCPUs (Intel Xeon).", "r²SCAN relaxation in a fixed cell, 2 runs (8 k-points): 40 s (60 atoms, 5 steps) and 56 s (59 atoms, 7 steps) on 16 vCPUs.", "r²SCAN relaxation in a fixed cell (59 atoms, 8 k-points, 8 steps): 2.3 min on 4 vCPUs (Intel Xeon 6975P-C).", "r²SCAN single point, 3 runs (59 atoms): from 20 s to 74 s (both of those: 8 k-points, spin-polarised) on 16 vCPUs, summing to 2.0 min.", "r²SCAN single point, 5 runs: from 12 s (10 atoms, 48 k-points) to 4.6 min (59 atoms, 8 k-points, spin-polarised) on 4 vCPUs, summing to 8.4 min.", "Together these used 1.9 vCPU-hours.", "Its runs, timed or not, include those on the perfect crystal, but not any shared ones behind its element's energy."]}}